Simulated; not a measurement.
{"formula": "Mn2Pt8P", "space_group": "P4/mmm", "property": "relaxed structure and formation energy", "method": {"name": "r²SCAN", "program": "our DFT code", "known_error": "On magnetic metals in our tests, it missed measured formation enthalpies by 0.08 eV per atom and volumes by 2% on average. Its competing phases and elements may have used any of our builds. Put on one zero, their energies agreed within 0.13 meV per atom in nine of ten, but about one magnetic run in fifty ended in another state."}, "notes": ["A learned potential took the relaxation's first steps, and DFT finished it. No distortion of lower symmetry was looked for, except any that an order of spins or orbitals brings, so the crystal may be unstable against one.", "The values with spin–orbit coupling rest on a further run, with no atom moved and the spins started along c. All the others leave it out. In our tests on six compounds, our DFT code and VASP differed by 0.01 eV per atom on average in the coupling's effect on the formation energy.", "The hull is built from a list of measured and predicted phases of these elements, in the same method. Most of those were relaxed by a learned potential and then loosely by DFT, which in a few left the potential's cell as it was.", "In our tests the cohesive energies of 22 transition metals missed by 0.4 eV per atom on average, and a compound carries its elements' errors in proportion.", "The states at the Fermi level are averaged over about 0.1 eV.", "A label such as Pt1 counts that element's sites, in the structure's order.", "Our list of phases has no other structure of this formula, so none was compared.", "r²SCAN can give a metal moments that are too large, or that the real one lacks, and can choose the wrong order."], "values": {"formation_energy_eV_per_atom": -0.528, "energy_above_hull_meV_per_atom": 5, "cohesive_energy_eV_per_atom": 5.55, "band_gap_eV": 0.0, "states_at_fermi_level_per_eV_per_atom": 0.57, "unenhanced_sommerfeld_coefficient_mJ_per_K2_per_mol_of_atoms": 1.33, "density_g_per_cm3": 17.05, "volume_Å3_per_atom": 15.07, "magnetic_order": "ferromagnetic", "kind_of_order_is_decided_in_this_method": true, "net_moment_μB_per_formula_unit": 9.64, "formation_energy_with_spin_orbit_eV_per_atom": -0.497, "band_gap_with_spin_orbit_eV": 0.0, "states_at_fermi_level_with_spin_orbit_per_eV_per_atom": 0.58, "dimensions_of_bonding": 3, "is_polar": false, "nearest_neighbours_Å": {"Pt–P": 2.43, "Mn–Pt": 2.76, "Pt–Pt": 2.76}, "neighbours": {"Mn": "12 Pt (4 at 2.76, 4 at 2.77 and 4 at 2.81 Å) [cuboctahedron]", "Pt1": "8 Pt (4 at 2.76 and 4 at 2.77 Å) and 4 Mn at 2.77 Å [cuboctahedron]", "Pt2": "4 Mn at 2.76 Å and 8 Pt (4 at 2.77 and 4 at 2.81 Å) [cuboctahedron]", "Pt3": "2 P at 2.43 Å (107° apart), 7 Pt (4 at 2.76, 2 at 2.81 and 1 at 2.90 Å) and 2 Mn at 2.81 Å", "P": "8 Pt at 2.43 Å [PPt₈ cube]"}, "shortest_distances_of_other_pairs_Å": {"Mn–Mn": 3.91}, "lowest_mixture_of_other_formulas": [{"formula": "MnPt5P", "space_group": "P4/mmm", "share_of_atoms": 0.636, "formation_energy_eV_per_atom": -0.544, "structure_is_from": "OQMD"}, {"formula": "MnPt3", "space_group": "Pm-3m", "share_of_atoms": 0.364, "formation_energy_eV_per_atom": -0.515, "structure_is_from": "the Materials Project"}], "energy_above_that_mixture_meV_per_atom": 5}, "structure": {"cell": {"a": 3.908, "c": 10.852}, "sites": [["Mn", "2g", 0, 0, 0.3191], ["Pt", "2e", 0, 0.5, 0.5], ["Pt", "2h", 0.5, 0.5, 0.3193], ["Pt", "4i", 0, 0.5, 0.1336], ["P", "1c", 0.5, 0.5, 0]], "relaxed_in": "r²SCAN", "before_relaxation": {"source": "a guess, made by putting other elements into another crystal's structure, and relaxing or resizing it with learned potentials", "space_group": "P4/mmm", "cell": {"a": 3.912, "c": 10.846}, "sites": [["Mn", "2g", 0, 0, 0.3169], ["Pt", "2e", 0, 0.5, 0.5], ["Pt", "2h", 0.5, 0.5, 0.3199], ["Pt", "4i", 0, 0.5, 0.1337], ["P", "1c", 0.5, 0.5, 0]]}}, "notes_on_the_results": {"notes": ["The formation energy is relative to antiferromagnetic δ-Mn (lower in r²SCAN than its usual form), fcc Pt and black P (measured enthalpies usually start from red P or else from white P, which lies higher).", "The relaxed crystal is itself among the listed phases, one built by analogy with a form of Pt₈In₂As."]}, "run_times": {"relaxation_and_ground_state": ["The learned potential PET-OMat, first guess at the structure, which DFT may not use (11 atoms): 9 s on 4 vCPUs (Intel Xeon).", "Our DFT code, r²SCAN single point, 3 runs (11 atoms, spin-polarised): from 12 s (64 k-points) to 25 s (256 k-points, light settings) on 4 vCPUs (AMD EPYC), summing to 58 s.", "Our DFT code, r²SCAN single point, 14 runs (spin-polarised): from 12 s (22 atoms, 128 k-points, light settings) to 53 s (44 atoms, 64 k-points, light settings) on 16 vCPUs (AMD EPYC), summing to 4.3 min.", "Our DFT code, r²SCAN relaxation (11 atoms, 256 k-points, spin-polarised, 5 steps): 15 s on 16 vCPUs (AMD EPYC).", "Our DFT code, r²SCAN single point with band energies (11 atoms, 648 k-points, bands at 146 k-points, spin-polarised): 23 s on 16 vCPUs (AMD EPYC).", "Our DFT code, r²SCAN single point with density of states (11 atoms, 128 k-points, 1,024-point k-mesh for the density of states, spin-polarised): 19 s on 16 vCPUs (AMD EPYC).", "Our DFT code, r²SCAN+SOC single point with density of states (11 atoms, 128 k-points, 1,024-point k-mesh for the density of states): 35 s on 16 vCPUs (AMD EPYC).", "Together these used 99 vCPU-minutes."]}}